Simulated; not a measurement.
{"formula": "Ba3P2S8", "space_group": "P2_1/c", "property": "orbital make-up of the electronic states", "method": {"name": "r²SCAN+rVV10, with Löwdin's projections of the states", "program": "our DFT code", "known_error": "In our tests on 61 crystals, our DFT code and VASP agreed within 0.05 eV on a centre and 1 point on a share nine times in ten, but another choice of orbitals often changes a share by 10 to 60% of itself, and typically moves a centre by 0.1 eV, or by 0.3 for an early metal's d and 0.7 for a metal's p."}, "notes": ["Our DFT code projects the states on free atoms' orbitals, made orthogonal by Löwdin's method, and our own script averages over energy, so counts and shares are approximate.", "A shell's centre is the mean energy of the middle 80% of its filled states, over all its element's atoms, and its marks are the means around their 10% and 90% points. Its count includes its share of the bonds, so a formally empty shell has one too.", "Energies are from the valence-band top, and states are counted down to −17 eV. A shell may have gaps between its marks, so its centre is a mean and needn't be a level. Weight in a distant band can pull a mark far out, and the centre too.", "The shares of the highest filled and the lowest empty state are means over any states that are degenerate with them. Those within 0.3 eV can differ, since a flatter band nearby can outweigh that state.", "The empty d shell of Ba is projected on for the shares, and not for the counts.", "The d shell of Ba is wide enough to take in part of the neighbours' states, so its weight in the filled states can be too high.", "These states are calculated without spin–orbit coupling, which would split Ba 5p.", "The remaining notes are on the crystal's structure and ground state.", "The gap in r²SCAN+rVV10 is typically 20 to 30% too narrow, by our tests."], "caution": "Some of these results are doubtful; see the notes after them.", "values": {"filled_shells": {"Ba 5p": {"electrons_per_atom": 6.0, "centre_eV": -12.09, "lower_mark_eV": -12.9, "upper_mark_eV": -11.6}, "P 3p": {"electrons_per_atom": 2.8, "centre_eV": null, "lower_mark_eV": null, "upper_mark_eV": -4.3}, "S 3p": {"electrons_per_atom": 4.9, "centre_eV": -2.11, "lower_mark_eV": -5.6, "upper_mark_eV": -0.5}}, "shares_within_0.3_eV_of_the_valence_band_top_percent": {"S 3p": 94, "Ba 5d": 3, "the rest": 2}, "shares_within_0.3_eV_of_the_conduction_band_bottom_percent": {"S 3p": 42, "Ba 5d": 11, "P 3p": 2, "the rest": 45}, "shares_of_the_highest_filled_state_percent": {"S 3p": 98, "Ba 5d": 1, "the rest": 1}, "shares_of_the_lowest_empty_state_percent": {"S 3p": 43, "Ba 5d": 11, "P 3p": 1, "the rest": 45}}, "structure": {"cell": {"a": 17.304, "b": 6.592, "c": 11.683, "beta": 90.25}, "sites": [["Ba", "4e", 0.0731, 0.009, 0.341], ["Ba", "4e", 0.2517, 0.0487, 0.0226], ["Ba", "4e", 0.427, 0.5121, 0.1698], ["P", "4e", 0.1398, 0.5357, 0.1613], ["P", "4e", 0.3607, 0.0181, 0.3291], ["S", "4e", 0.0791, 0.7261, 0.5939], ["S", "4e", 0.0918, 0.2263, 0.5969], ["S", "4e", 0.1188, 0.5341, 0.333], ["S", "4e", 0.2502, 0.5628, 0.1058], ["S", "4e", 0.2499, 0.1077, 0.3021], ["S", "4e", 0.3822, 0.7467, 0.4059], ["S", "4e", 0.4147, 0.0099, 0.1729], ["S", "4e", 0.415, 0.2365, 0.4246]], "relaxed_in": "r²SCAN+rVV10", "starting_structure": "a calculated one from the Materials Project"}, "ground_state": {"method": "r²SCAN+rVV10", "program": "our DFT code", "energy_above_hull_meV_per_atom": 0, "magnetic_order": "none"}, "notes_on_the_results": {"notes": ["Part of P 3p lies far down, among the s bands, which pull its lower mark down to −13.0 eV, and can pull its centre too, which comes out at −7.62 eV, so neither is given as a value.", "The highest energy at which Ba 5p holds most of the states is −11.42 eV, and the next band begins 3.00 eV above that.", "The rest of the states lies in shells that aren't named, such as most elements' outer s, or in no orbital, as between the atoms. At the conduction-band bottom it is so large that the named shells are a poor description. Most metals' empty p shells aren't projected on, so their neighbours' counts and shares take in part of that weight."]}, "run_times": {"this_property": ["Our DFT code, r²SCAN+rVV10 single point with density of states, 2 runs (52 atoms, 36 k-points, 180-point k-mesh for the density of states): 4.2 to 6.1 min each on 16 vCPUs (AMD EPYC).", "Of these, the runs added for the analysis of the shells (methods run: r²SCAN+rVV10) used 68 vCPU-minutes.", "Of these, the runs added for the analysis of the band edges (methods run: r²SCAN+rVV10) used 97 vCPU-minutes.", "A calculation may also rest on runs that weren't added for it."]}}